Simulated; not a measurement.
{"formula": "Mn4OF6", "space_group": "P4_2/nmc", "property": "surface energy and band edges", "of": {"face": "(1 0 0)", "terminations": ["Mn2OF2, with 2 F at 1.50 Å beneath it as cut", "2 F, with 2 Mn at 0.29 Å beneath it as cut"]}, "method": {"name": "r²SCAN+U (U = 1.7 eV on Mn) on a slab, with HSE06 for the band edges that are marked so", "program": "dft", "known_error": "Magnets with a gap are untested, and on ten faces of other crystals ionisation energies were on average 0.8 eV too low in r²SCAN and 0.4 eV off in HSE06, and up to 1.7 and 1.1 too low. No slab in those tests had a U."}, "notes": ["The slab was started in the crystal's magnetic order, and no other was tried at the face.", "The moments are sizes, for each element's outermost atoms, however deep those lie. Each is within a sphere whose radius is about 0.4 of its atom's shortest bond, so a change in that bond at the face changes the value by that alone.", "The cut breaks 16.2 Mn–F (2.13 to 2.34 Å) and 2.7 Mn–O (2.05 Å) bonds per nm², for the two new faces together.", "The slab's two sides differ, so its energy and stress are their means, and any pair of numbers is in the order of the terminations.", "With a U, the d or f electrons at a face may have several states, and no other was sought.", "The slab is bare and stoichiometric. A learned potential (PET-OMat) chose its cut and starting positions, from which r²SCAN+U relaxed it, with its middle held. A reconstruction may have been missed.", "The remaining notes are on the crystal's structure and ground state.", "In our tests on five chlorides and bromides, the gap in r²SCAN with a U was up to 1.5 eV too narrow. We have tested no fluoride, whose gap may be several eV too narrow.", "r²SCAN+U can choose the wrong magnetic order, or give one to a crystal that really has none."], "caution": "The crystal's structure or ground state is in some doubt; see the notes after the results.", "values": {"mean_surface_energy_J_per_m2": 0.71, "ionisation_energy_eV": [5.28, 5.42], "electron_affinity_eV": [2.25, 2.39], "ionisation_energy_hse06_eV": [5.91, 6.1], "electron_affinity_hse06_eV": [1.8, 1.99], "mean_tensile_surface_stress_averaged_over_directions_N_per_m": 0.6, "outer_atoms_move_out_from_slab_middle_A": [{"Mn": -0.2, "O": -0.19, "F": 0.06}, {"F": {"least": 0.02, "greatest": 0.12}}], "moment_within_spheres_of_topmost_atoms_μB": [{"Mn": 4.01}, {"Mn": 4.12}], "their_moment_within_spheres_in_the_crystal_μB": [{"Mn": 4.18}, {"Mn": 4.18}]}, "structure": {"origin_choice": 2, "cell": {"a": 7.169, "c": 5.151}, "sites": [["Mn", "8g", 0.25, 0.0003, 0.0557], ["O", "2a", 0.75, 0.25, 0.75], ["F", "4d", 0.25, 0.25, 0.3325], ["F", "8f", 0.5409, 0.4591, 0.25]], "relaxed_in": "r²SCAN+U (U = 1.7 eV on Mn)", "starting_structure": "a calculated one from the Materials Project", "slab": {"atoms": 66, "thickness_A": 21.5, "surface_cell": {"a": 5.15, "b": 7.17, "gamma": 90.0}}}, "ground_state": {"method": "r²SCAN+U", "program": "dft", "energy_above_hull_meV_per_atom": 4, "magnetic_order": "antiferromagnetic"}, "notes_on_the_results": {"notes": ["The remaining notes are on the crystal's structure and ground state.", "Learned potentials relaxed some other structures of this formula and put them higher, and DFT didn't calculate them, so one may still be lower.", "In its magnetic order, a distortion shifts atoms by up to 0.02 Å, which is averaged out in the structure that is given."]}, "run_times": {"this_property": ["The learned potential PET-OMat, first guess at the structure, which DFT may not use (22 atoms): 11 s on 4 vCPUs (AMD EPYC).", "The learned potential PET-OMat, screening and relaxations of candidate slabs, 4 runs: from 64 s (at most 96 atoms, 1 face) to 5.6 min (at most 96 atoms, 8 faces) on 16 vCPUs (AMD EPYC), summing to 14 min.", "r²SCAN+U relaxation in a fixed cell, 5 runs (spin-polarised, cell with vacuum): from 42 s (44 atoms, 12 k-points, 4 steps) to 9.6 min (132 atoms, 6 k-points, 5 steps) on 16 vCPUs, summing to 17 min.", "r²SCAN+U single point, 8 runs (spin-polarised, cell with vacuum): from 22 s (44 atoms, 12 k-points) to 5.0 min (132 atoms, 6 k-points) on 16 vCPUs, summing to 11 min.", "r²SCAN+U single point, 3 runs (22 atoms, spin-polarised): from 50 s (45 k-points) to 87 s (54 k-points) on 4 vCPUs (Intel Xeon), summing to 3.3 min.", "r²SCAN+U single point with band energies, 2 runs (spin-polarised, cell with vacuum): 5.1 min (66 atoms, 12 k-points, bands at 29 k-points) and 13 min (132 atoms, 6 k-points, bands at 17 k-points) on 16 vCPUs (Intel Xeon).", "r²SCAN+U single point with band energies, 2 runs (22 atoms, bands at 1 k-point, spin-polarised): 31 s (24 k-points) and 38 s (36 k-points) on 4 vCPUs (Intel Xeon).", "HSE06 single point, 3 runs (spin-polarised): from 66 s (22 atoms, 24 k-points) to 3.0 min (44 atoms, 6 k-points, cell with vacuum) on 16 vCPUs, summing to 6.7 min.", "Together these used 18 vCPU-hours.", "These runs were for 3 cuts of its faces together."]}}